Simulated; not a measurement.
{"formula": "In3Te", "space_group": "I4/mmm", "property": "plasma frequency and Fermi velocity", "method": {"name": "r²SCAN+rVV10", "program": "The DFT code and BoltzTraP2 26.3.1", "known_error": "In our tests on 28 metals, its plasma frequencies missed the measured ones by 13% in the median and were mostly too high, most of all in the magnets Fe and FeSn, at 1.7 and 2.6 times the measured."}, "notes": ["BoltzTraP2 interpolated the bands from 638 irreducible k-points. The sums over the Fermi surface are at 300 K, without spin–orbit coupling. The plasma frequency is Drude's, unscreened. All electrons are taken to have one mean free path λ, which isn't calculated. Correlations that make electrons heavier are left out."], "structure": {"cell": {"a": 4.645, "c": 21.137}, "sites": [["In", "4c", 0, 0.5, 0], ["In", "4d", 0, 0.5, 0.25], ["In", "4e", 0, 0, 0.1318], ["Te", "4e", 0, 0, 0.3802]], "relaxed_in": "r²SCAN+rVV10", "starting_structure": "a calculated one from the Alexandria database"}, "values": {"plasma_frequency_eV": 4.31, "rms_fermi_velocity_1e5_m_per_s": 8.18, "resistivity_times_mean_free_path_1e-16_ohm_m2": 22.8, "lowest_plasma_frequency_eV": 3.55, "highest_plasma_frequency_eV": 4.64, "resistivity_times_mean_free_path_along_best_axis_1e-16_ohm_m2": 19.6, "resistivity_times_mean_free_path_along_worst_axis_1e-16_ohm_m2": 33.8}, "ground_state": {"method": "r²SCAN+rVV10", "program": "dft", "energy_above_hull_meV_per_atom": 137, "magnetic_order": "none"}, "notes_on_the_results": {"notes": ["The plasma frequency is 4.64 eV in the ab plane and 3.55 along c, with a root mean square of 4.31. On their own k-mesh, these sums have 0.30 states per eV and atom at the Fermi level.", "The resistivity times λ is 19.6 × 10⁻¹⁶ Ω m² in the ab plane and 33.8 along c, with a harmonic mean of 22.8."]}, "run_times": {"this_property": ["r²SCAN+rVV10 single point with band energies (8 atoms, 243 k-points, bands at 46 k-points): 14 s on 4 vCPUs (Intel Xeon).", "r²SCAN+rVV10 single point with band energies, 6 runs (8 atoms, 243 k-points): from 5 s (bands at 108 k-points) to 40 s (bands at 320 k-points) on 16 vCPUs, summing to 92 s.", "BoltzTraP2, band interpolation and Boltzmann transport, 4 runs (8 atoms, 5 bands): from 6 s (46 irreducible k-points) to 9 s (638 irreducible k-points) on 4 vCPUs (Intel Xeon), summing to 32 s.", "Together these used 28 vCPU-minutes."]}}